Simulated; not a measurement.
{"formula": "YFeIr", "space_group": "Imma", "property": "relaxed structure and formation energy", "method": {"name": "r²SCAN", "program": "dft", "known_error": "On magnetic metals in our tests, it missed measured formation enthalpies by 0.08 eV per atom and volumes by 2% on average. Its competing phases and elements may have used one too. Put on one zero, their energies agreed within 0.13 meV per atom in nine of ten, but about one magnetic run in fifty ended in another state."}, "notes": ["A learned potential took the relaxation's first steps, and DFT finished it. No distortion of lower symmetry was looked for, except any that an order of spins or orbitals brings, so the crystal may be unstable against one.", "The values with spin–orbit coupling rest on a further run, with no atom moved and the spins started along c. All the others leave it out.", "The hull is built from a list of measured and predicted phases of these elements, in the same method. Most of those were relaxed by a learned potential and then loosely by DFT, which in a few left the potential's cell as it was.", "In our tests the cohesive energies of 22 transition metals missed by 0.4 eV per atom on average, and a compound carries its elements' errors in proportion.", "The states at the Fermi level are averaged over about 0.1 eV.", "The formation energy is relative to hcp Y (ferromagnetic in r²SCAN, unlike the real metal; the moments lower that metal by about 40 meV per Y atom), ferromagnetic bcc Fe and fcc Ir.", "Our list of phases has no other structure of this formula, so none was compared.", "r²SCAN puts the magnetic metals Cr, Fe and Co too low in energy beside many of their compounds, so one that has been made can seem unstable, most of all where that element is among its competing phases. In our tests, the formation energies of CoSb, Co₂P, Zr₂Co, HfCo₂, FeGe, FeSi and Cr₃Si lay about 0.1 to 0.2 eV per atom above measured ones, but those of Pt's alloys with Cr or Fe (CrPt₃, FePt, FePt₃ and Fe₃Pt) lay about as far below.", "r²SCAN can give a metal moments that are too large, or that the real one lacks, and can choose the wrong order."], "values": {"formation_energy_eV_per_atom": -0.588, "energy_above_hull_meV_per_atom": 4, "cohesive_energy_eV_per_atom": 5.89, "band_gap_eV": 0.0, "states_at_fermi_level_per_eV_per_atom": 0.55, "unenhanced_sommerfeld_coefficient_mJ_per_K2_per_mol_of_atoms": 1.31, "density_g_per_cm3": 10.77, "volume_Å3_per_atom": 17.32, "magnetic_order": "ferromagnetic", "kind_of_order_is_decided_in_this_method": true, "net_moment_μB_per_formula_unit": 2.69, "formation_energy_with_spin_orbit_eV_per_atom": -0.588, "band_gap_with_spin_orbit_eV": 0.0, "states_at_fermi_level_with_spin_orbit_per_eV_per_atom": 0.61, "dimensions_of_bonding": 3, "is_polar": false, "nearest_neighbours_Å": {"Fe–Fe": 2.55, "Fe–Ir": 2.63, "Y–Fe": 3.01}, "neighbours": {"Y": "6 Fe (2 at 3.01 and 4 at 3.21 Å), 6 Ir (4 at 3.05 and 2 at 3.07 Å) and 4 Y (2 at 3.14 and 2 at 3.33 Å)", "Fe": "2 Fe at 2.55 Å, 4 Ir at 2.63 Å and 6 Y (2 at 3.01 and 4 at 3.21 Å) [icosahedron]", "Ir": "4 Fe at 2.63 Å, 2 Ir at 2.80 Å and 6 Y (4 at 3.05 and 2 at 3.07 Å) [icosahedron]"}, "lowest_mixture_of_other_formulas": [{"formula": "Y4Ir3", "space_group": "R-3m", "share_of_atoms": 0.389, "formation_energy_eV_per_atom": -0.859, "structure_is_from": "Alexandria"}, {"formula": "Y2FeIr3", "space_group": "R-3m", "share_of_atoms": 0.333, "formation_energy_eV_per_atom": -0.772, "structure_is_by_analogy": true}, {"formula": "Fe", "share_of_atoms": 0.278}], "energy_above_that_mixture_meV_per_atom": 4}, "structure": {"cell": {"a": 5.097, "b": 5.591, "c": 7.292}, "sites": [["Y", "4e", 0, 0.25, 0.6247], ["Fe", "4c", 0.25, 0.25, 0.25], ["Ir", "4a", 0, 0, 0]], "relaxed_in": "r²SCAN", "before_relaxation": {"source": "a calculated one, made by putting other elements into a structure from the Materials Project or the Crystallography Open Database and relaxing it with the learned potential PET-OMat", "space_group": "Imma", "cell": {"a": 5.046, "b": 5.559, "c": 7.357}, "sites": [["Y", "4e", 0, 0.25, 0.622], ["Fe", "4c", 0.25, 0.25, 0.25], ["Ir", "4a", 0, 0, 0]]}}, "notes_on_the_results": {"notes": ["The relaxed crystal is itself among the listed phases, one built by analogy with a form of YFeCo."]}, "run_times": {"relaxation_and_ground_state": ["r²SCAN single point, 3 runs (6 atoms): from 10 s (96 k-points, spin-polarised) to 19 s (8×8×8 k-mesh, spin-polarised, light settings) on 4 vCPUs (AMD EPYC), summing to 41 s.", "r²SCAN single point, 13 runs (spin-polarised): from 9 s (6 atoms, 8×8×8 k-mesh, light settings) to 67 s (24 atoms, 256 k-points) on 16 vCPUs (AMD EPYC), summing to 4.5 min.", "r²SCAN relaxation, 4 runs (spin-polarised): from 13 s (6 atoms, 384 k-points, 5 steps) to 42 s (24 atoms, 96 k-points, 5 steps) on 16 vCPUs (AMD EPYC), summing to 2.1 min.", "r²SCAN single point (6 atoms, 8×8×8 k-mesh, spin-polarised, light settings): 42 s on 4 vCPUs (AMD EPYC).", "r²SCAN single point with band energies (6 atoms, 1,024 k-points, bands at 348 k-points, spin-polarised): 18 s on 16 vCPUs (AMD EPYC).", "r²SCAN single point with density of states (6 atoms, 192 k-points, 1,536-point k-mesh for the density of states, spin-polarised): 11 s on 16 vCPUs (AMD EPYC).", "r²SCAN+SOC single point with density of states (6 atoms, 192 k-points, 1,536-point k-mesh for the density of states): 83 s on 16 vCPUs (AMD EPYC).", "Together these used 2.4 vCPU-hours."]}}